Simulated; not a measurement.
{"formula": "Li2Pt(IO3)6", "space_group": "P3", "property": "point defect", "of": {"defect": "Pt vacancy"}, "method": {"name": "HSE06 supercell at one k-point, with the atoms held where r²SCAN left them after a search in PBEsol, and corrected for its size", "program": "VASP 6.6.1, with our DFT code for the band gap and the permittivities, and pydefect 0.10.1 for the correction"}, "notes": ["Charges from +4 to −4 were calculated, in a supercell of 81 atoms whose images lie 10.7 Å apart. There, at one mean-value k-point, away from Γ, VASP relaxed 46 defect structures with PBEsol, and then, with r²SCAN, the best at each charge that the defect held. A relaxation stops, often at its first step in the second functional, once it is predicted to gain under 4 meV more in the first or 8 meV in the second, and that gain is counted. One that runs out of steps may have up to 50 meV left. The size correction (after Kumagai and Oba) uses a static permittivity of 7.0 to 9.1 by axis.", "At a charge of −2 or above, the vacancy's holes can bond the anions around it in many ways. So further starting structures brought those anions together, or moved one towards the empty site. The most promising new structures, if any, were also relaxed in r²SCAN, and count where it finds them clearly lower. A still lower one isn't ruled out.", "Each charge's spin was chosen at a k-point that splits degenerate levels, and in PBEsol unless another came close there, so a higher one may be the true one. Only the nearest neighbours are listed, so longer bonds may be left out.", "In such a compound of Pt, HSE06's gap may be too wide as well as too narrow, and the levels' depths err with it.", "The remaining notes are on the crystal's structure and ground state.", "In our tests on compounds of Rh, Ir, Pd, Pt or Au with oxygen or a halogen, the gap in r²SCAN was typically 30 to 50% narrower than HSE06's, which may itself be too wide."], "caution": "Some of these results are doubtful; see the notes after them.", "structure": {"cell": {"a": 9.285, "c": 5.289}, "sites": [["Li", "1a", 0, 0, 0], ["Li", "1b", "1/3", "2/3", 0.4549], ["Pt", "1c", "2/3", "1/3", 0.553], ["I", "3d", 0.0072, 0.3612, 0.9132], ["I", "3d", 0.3048, 0.3024, 0.4236], ["O", "3d", 0.057, 0.2149, 0.7768], ["O", "3d", 0.1135, 0.5337, 0.6994], ["O", "3d", 0.1717, 0.7229, 0.2343], ["O", "3d", 0.2189, 0.1233, 0.2195], ["O", "3d", 0.463, 0.2088, 0.7655], ["O", "3d", 0.5294, 0.3875, 0.3231]], "relaxed_in": "r²SCAN", "starting_structure": "a guess, made by putting other elements into another crystal's structure, and relaxing or resizing it with learned potentials"}, "values": {"host_band_gap_eV": 3.54, "stable_charges": null, "transition_levels": [{"charges": "+3/0", "above_valence_band_eV": null, "below_conduction_band_eV": null}, {"charges": "0/-1", "above_valence_band_eV": 1.47, "below_conduction_band_eV": 2.06}, {"charges": "-1/-4", "above_valence_band_eV": null, "below_conduction_band_eV": null}]}, "ground_state": {"method": "r²SCAN", "program": "our DFT code", "energy_above_hull_meV_per_atom": 0, "magnetic_order": "none"}, "notes_on_the_results": {"notes": ["VASP then ran HSE06 on ten of the defect's structures and on the perfect cell, with the atoms held. Those are the states that were stable in r²SCAN or might become so, and the hybrid hasn't tested any other charge. The valence-band top is the perfect cell's highest level, moved by r²SCAN's step from its k-point to the true top, and the gap of 3.5 eV is HSE06's by our DFT code. These values leave out spin–orbit coupling, which narrows the ground state's gap by 0.04 eV.", "The study in r²SCAN has these doubts. The closed shell at a charge of −2 came out unstable beside a stable open one, from whose structure it wasn't started. So a lower form or spin of it may have been missed, and its energy and levels aren't settled. That charge may be the lowest in mid-gap, so the energy there isn't settled. With the Fermi level at the conduction-band bottom, Li on Pt's site and a distant vacancy of Li together may cost less, so there this vacancy may turn into such a pair. The hybrid ran only on its structures, so a level beside a charge of −2 isn't settled here either.", "A hybrid can put a charge's structures and spins in another order than r²SCAN does, and tends to favour bonds between anions. So any other one that r²SCAN had relaxed was to be repeated too, if by r²SCAN's differences of energy it would come within 0.2 eV of being stable in HSE06, or within 0.8 eV where it has more such bonds than r²SCAN's choice. That added one run, at a charge of 0, but that changes none of the stable states.", "As the Fermi level rises through the gap, the defect's charge seems to go from +3 to 0, then −1, then −4. (0/−1) lies 1.47 eV above the valence-band top and 2.06 eV below the conduction-band bottom. (−1/−4) isn't settled, and came out 2.01 eV above the valence-band top and 1.52 eV below the conduction-band bottom. It takes more than one electron at once (negative U), and there the charge −2 lies 0.32 eV higher and −3 lies 0.44 eV higher.", "At a charge of −4, its 6 nearest O (at first 2.00 Å away) move by up to 0.6 Å outwards and 0.1 Å inwards. At a charge of −1, with one unpaired electron and 92% of the atoms' spin on two O, one O atom nearby moves 1.5 Å, and then has 1 O at 1.30 Å, while one other O atom moves 1.0 Å away from the site. At a charge of 0, with two unpaired electrons and 95% of the atoms' spin on two O, its 6 nearest O (at first 2.00 Å away) move by up to 0.8 Å outwards and 0.5 Å inwards, and two O have formed a bond of 1.22 Å. At a charge of +3, with one unpaired electron and 93% of the atoms' spin on two O, one O atom nearby moves 1.8 Å, into the empty site, and then has 2 O at 1.28 to 1.45 Å, while one other O atom moves 1.0 Å away from the site.", "At a charge of −1, HSE06 leaves a force of 1.2 eV/Å, net of any in the perfect cell, on an atom, so that state might gain up to some tenths of an eV by relaxing.", "At one or more charges, the potentials at the distant atoms, on which the correction for the supercell's size is aligned, disagree among themselves. So that correction is unusually uncertain there, and the values that it's likeliest to spoil aren't given."], "on_the_method": {"known_error": "This sort of defect wasn't checked systematically, but donors' levels deeper than 0.1 eV were 0.3 eV from measured ones on average, and anion vacancies' 0.5 eV."}}, "run_times": {"this_property": ["Our DFT code, r²SCAN single point (27 atoms, 36 k-points): 47 s on 4 vCPUs (Intel Xeon).", "Our DFT code, HSE06 single point with band energies (27 atoms, 36 k-points, bands at 4 k-points): 3.2 min on 16 vCPUs (AMD EPYC).", "Our DFT code, r²SCAN single point with band energies (27 atoms, 48 k-points, bands at 4 k-points): 47 s on 4 vCPUs (Intel Xeon).", "Our DFT code, r²SCAN DFPT Γ-point phonons, permittivity and Born charges with their ground state (27 atoms, 36 k-points, further k-points of its own for the field's response): 3.4 min on 16 vCPUs (Intel Xeon).", "pydefect, finite-size charge corrections, 60 runs: 2 to 4 s each on 4 vCPUs, summing to 2.2 min.", "Its runs, timed or not, include those on the perfect crystal, and the semilocal search for the defect's structures."]}}